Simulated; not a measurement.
{"formula": "SrIrTeO6", "space_group": "P312", "property": "shifts of the vibrations at Γ with pressure", "method": {"name": "harmonic modes at Γ, from force constants by displacements in r²SCAN, in cells with 2% less and more volume, with the shape and atoms relaxed, in the same magnetic order", "program": "The DFT code, with our own scripts for the modes and their slopes", "known_error": "We haven't tested a magnet's slopes against measurement, but in 14 insulators without moments, half of 62 measured slopes, all under 10 cm⁻¹ per GPa, were met within 0.4."}, "notes": ["A Grüneisen parameter is −d ln ν/d ln V, and a slope is that times the frequency over the bulk modulus, both at zero pressure and 0 K.", "In our tests, two codes' Grüneisen parameters differed by up to 0.15 for lines above 170 cm⁻¹, and mostly by up to 0.4 for those from 90 to 150, and none under 90 was compared. For a line near 90 cm⁻¹ that pressure softens fast, they were −5.9 and −4.4.", "Polar modes are taken at their transverse frequencies.", "The magnetic order lowers the symmetry, and so splits some lines. Their means are given.", "The values leave out spin–orbit coupling.", "The remaining notes are on the crystal's structure and ground state.", "The magnetic orders were compared without spin–orbit coupling, which is strong on Ir, and can change which is lowest.", "r²SCAN can choose the wrong magnetic order, or give one to a crystal that really has none."], "caution": "The crystal's structure or ground state is in some doubt; see the notes after the results.", "structure": {"cell": {"a": 5.256, "c": 5.368}, "sites": [["Sr", "1a", 0, 0, 0], ["Ir", "1d", "1/3", "2/3", 0.5], ["Te", "1f", "2/3", "1/3", 0.5], ["O", "6l", 0.3753, 0.0071, 0.7008]], "relaxed_in": "r²SCAN", "starting_structure": "a calculated one, made by putting other elements into a structure from the Materials Project or the Crystallography Open Database and relaxing it with the learned potential PET-OMat"}, "values": {"highest_mode_slope_cm-1_per_GPa": 5.1, "highest_mode_gruneisen_parameter": 0.7, "least_gruneisen_parameter_of_modes_from_50_cm-1": -0.05, "modes": [{"frequency_cm-1": 125, "symmetry": "E", "allowed_in": "Raman and infrared", "gruneisen_parameter": 3.2, "slope_cm-1_per_GPa": 4.3, "kinetic_energy_and_motion": "Sr 82%"}, {"frequency_cm-1": 137, "symmetry": "A2", "allowed_in": "infrared", "gruneisen_parameter": 0.8, "slope_cm-1_per_GPa": 1.2, "kinetic_energy_and_motion": "Sr 61%, Ir 22%"}, {"frequency_cm-1": 176, "symmetry": "A2", "allowed_in": "infrared", "gruneisen_parameter": -0.05, "slope_cm-1_per_GPa": -0.1, "kinetic_energy_and_motion": "Te 51%, Ir 27%"}, {"frequency_cm-1": 225, "symmetry": "E", "allowed_in": "Raman and infrared", "gruneisen_parameter": 0.03, "slope_cm-1_per_GPa": 0.1, "kinetic_energy_and_motion": "O 95%"}, {"frequency_cm-1": 254, "symmetry": "A2", "allowed_in": "infrared", "gruneisen_parameter": 1.05, "slope_cm-1_per_GPa": 2.8, "kinetic_energy_and_motion": "O 79%"}, {"frequency_cm-1": 291, "symmetry": "E", "allowed_in": "Raman and infrared", "gruneisen_parameter": 0.1, "slope_cm-1_per_GPa": 0.3, "kinetic_energy_and_motion": "O 54%, Ir 34%"}, {"frequency_cm-1": 296, "symmetry": "E", "allowed_in": "Raman and infrared", "gruneisen_parameter": 0.09, "slope_cm-1_per_GPa": 0.3, "kinetic_energy_and_motion": "Te 46%, O 45%"}, {"frequency_cm-1": 297, "symmetry": "A1", "allowed_in": "Raman", "gruneisen_parameter": 0.19, "slope_cm-1_per_GPa": 0.6, "kinetic_energy_and_motion": "O 100%"}, {"frequency_cm-1": 477, "symmetry": "E", "allowed_in": "Raman and infrared", "gruneisen_parameter": 0.85, "slope_cm-1_per_GPa": 4.3, "kinetic_energy_and_motion": "O 89%; stretches Ir–O"}, {"frequency_cm-1": 529, "symmetry": "A2", "allowed_in": "infrared", "gruneisen_parameter": 0.93, "slope_cm-1_per_GPa": 5.2, "kinetic_energy_and_motion": "O 95%; stretches Te–O and Ir–O"}, {"frequency_cm-1": 553, "symmetry": "E", "allowed_in": "Raman and infrared", "gruneisen_parameter": 0.71, "slope_cm-1_per_GPa": 4.2, "kinetic_energy_and_motion": "O 98%; stretches Te–O"}, {"frequency_cm-1": 565, "symmetry": "E", "allowed_in": "Raman and infrared", "gruneisen_parameter": 0.93, "slope_cm-1_per_GPa": 5.6, "kinetic_energy_and_motion": "O 99%"}, {"frequency_cm-1": 567, "symmetry": "A1", "allowed_in": "Raman", "gruneisen_parameter": 0.87, "slope_cm-1_per_GPa": 5.2, "kinetic_energy_and_motion": "O 100%; stretches Te–O and Ir–O"}, {"frequency_cm-1": 612, "symmetry": "A2", "allowed_in": "infrared", "gruneisen_parameter": 0.64, "slope_cm-1_per_GPa": 4.2, "kinetic_energy_and_motion": "O 80%; stretches Ir–O and Te–O"}, {"frequency_cm-1": 663, "symmetry": "E", "allowed_in": "Raman and infrared", "gruneisen_parameter": 0.8, "slope_cm-1_per_GPa": 5.6, "kinetic_energy_and_motion": "O 96%; stretches Te–O"}, {"frequency_cm-1": 676, "symmetry": "A1", "allowed_in": "Raman", "gruneisen_parameter": 0.7, "slope_cm-1_per_GPa": 5.1, "kinetic_energy_and_motion": "O 100%"}], "bulk_modulus_GPa": 94, "percent_change_of_axes_for_1_percent_of_volume": {"a": 0.15, "c": 0.7}}, "ground_state": {"method": "r²SCAN", "program": "dft", "energy_above_hull_meV_per_atom": 28, "magnetic_order": "antiferromagnetic", "kind_of_order_is_decided_in_this_method": false}, "notes_on_the_results": {"notes": ["A separate calculation of its harmonic spectrum, by frozen waves, found no imaginary mode at its own wavevectors.", "The remaining notes are on the crystal's structure and ground state.", "The magnetic order is undecided, since the lowest states are too close to rank with confidence.", "A distortion to a lower symmetry strains the crystal by up to 1.5% and shifts atoms by up to 0.05 Å, which is averaged out in the structure that is given.", "Without a U, the gap in r²SCAN of a compound with moments on an open d shell can be several times too narrow."]}, "run_times": {"this_property": ["r²SCAN relaxation in a fixed cell, 7 runs (18 atoms, 147 k-points, spin-polarised): from 21 s (1 step) to 73 s (8 steps) on 16 vCPUs (AMD EPYC), summing to 5.5 min.", "r²SCAN finite-difference Γ-point phonons with their ground state, 3 runs (18 atoms, 147 k-points, spin-polarised): 8.9 to 16 min each on 16 vCPUs, summing to 37 min.", "Together these used 11 vCPU-hours."]}}